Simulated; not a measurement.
{"formula": "KLuS2", "space_group": "P6_3/mmc", "property": "refractive index and optical absorption", "method": {"name": "r²SCAN+rVV10 by independent particles, moved to HSE06's gap, without excitons, local fields, phonons or spin–orbit coupling", "program": "dft", "known_error": "In our tests on 54 crystals with direct gaps over 1.2 eV, it missed the refractive index measured below the gap by 3% on average, while Abbe numbers were about a quarter too high, and absorption near the edge was often only half the measured."}, "notes": ["The onsets share the error of HSE06's gap. In our tests on 150 semiconductors to which it gave 1 to 4 eV, HSE06 missed the measured gap by 0.3 eV on average, and was up to about 1 eV too narrow in ionic ones.", "Coordinates of k are in the reciprocal axes of the conventional cell.", "The remaining notes are on the crystal's structure and ground state.", "The gap in r²SCAN+rVV10 is typically 20 to 30% too narrow, by our tests."], "caution": "Some of these results are doubtful; see the notes after them.", "structure": {"cell": {"a": 3.925, "c": 14.573}, "sites": [["K", "2c", "1/3", "2/3", 0.25], ["Lu", "2a", 0, 0, 0], ["S", "4f", "1/3", "2/3", 0.6001]], "relaxed_in": "r²SCAN+rVV10", "starting_structure": "a calculated one from the Alexandria database"}, "values": {"refractive_index_at_long_wavelengths": 2.17, "electronic_permittivity": 4.72, "refractive_index_at_589_nm": 2.26, "refractive_index_at_589_nm_by_polarisation": {"across c": 2.3, "along c": 2.19}, "birefringence_at_long_wavelengths": 0.091, "birefringence_at_589_nm": 0.113, "abbe_number": 18, "onset_of_direct_absorption_at_1_per_μm_eV": 4.17, "onset_above_band_gap_eV": 0.87, "onset_of_direct_absorption_at_10_per_μm_eV": 4.23, "direct_absorption_at_589_nm_per_μm": 0, "efficiency_of_an_ideal_solar_cell_0.5_μm_thick_by_direct_absorption_percent": 0.0}, "ground_state": {"method": "r²SCAN+rVV10", "program": "dft", "energy_above_hull_meV_per_atom": 0, "magnetic_order": "none"}, "notes_on_the_results": {"notes": ["Every transition is moved up by 0.70 eV, which makes the least direct gap 4.17 eV, as in HSE06. The band gap in HSE06 is 3.31 eV, and without phonons nothing is absorbed between the two.", "The transition across r²SCAN+rVV10's least direct gap, at a point near k = (0.32, 0, 0), is weak: its Kane energy 2|p|²/m is 0.63 eV, as a mean over polarisations (0.00 across c and 1.9 along c). The first transition at that point whose mean Kane energy is 1 eV or more lies 0.19 eV higher. But absorption is strong just above that gap, so the transition across the least direct gap doesn't describe the edge.", "Up to 11 eV, the mean ε₂, smoothed by 0.1 eV, has peaks of 7.9 at 4.9 eV, 8.1 at 7.5 eV and 7.6 at 8.8 eV.", "Spin–orbit coupling, which is left out, narrows the band gap by 0.06 eV, and may move the onsets by as much."]}, "run_times": {"this_property": ["HSE06 single point with band energies (8 atoms, 72 k-points, bands at 1 k-point): 10 s on 16 vCPUs (Intel Xeon).", "r²SCAN+rVV10 single point with independent-particle optics (8 atoms, 98 k-points, 93 bands, k·p interpolation between the k-points): 43 s on 4 vCPUs (Intel Xeon).", "r²SCAN+rVV10 single point with independent-particle optics (8 atoms, 98 k-points, 1 k-point for the optics, 27 empty bands): 15 s on 4 vCPUs (Intel Xeon).", "Together these used 6.5 vCPU-minutes."]}}